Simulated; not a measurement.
{"formula": "LiLuSn", "space_group": "P6_3mc", "property": "band gap", "method": {"name": "HSE06, without phonons or spin–orbit coupling, but for the values that name the coupling", "program": "dft", "known_error": "In our tests HSE06 closed several narrow gaps, of up to 0.3 eV, and an optical one of 0.75 eV. A zero can also be false where the real crystal has a lower symmetry."}, "values": {"band_gap_eV": 0.0, "band_gap_with_spin_orbit_eV": 0.0}, "structure": {"cell": {"a": 9.233, "c": 7.092}, "sites": [["Li", "2b", "1/3", "2/3", 0], ["Li", "6c", 0.1668, 0.8332, 0.3886], ["Lu", "2a", 0, 0, 0.1773], ["Lu", "6c", 0.489, 0.511, 0.6837], ["Sn", "2b", "1/3", "2/3", 0.4199], ["Sn", "6c", 0.1667, 0.8333, 0.9455]], "relaxed_in": "r²SCAN", "starting_structure": "a calculated one from the Materials Project"}, "ground_state": {"method": "r²SCAN", "program": "dft", "energy_above_hull_meV_per_atom": 0, "band_gap_eV": 0.0, "band_gap_with_spin_orbit_eV": 0.0, "magnetic_order": "none"}, "notes_on_the_results": {"notes": ["The valence and conduction bands overlap, by at least 0.23 eV.", "When HSE06 is made self-consistent with spin–orbit coupling, any gap is still under 0.05 eV."]}, "run_times": {"this_property": ["HSE06 single point with band energies (24 atoms, 36 k-points, bands at 8 k-points): 1.7 min on 32 vCPUs (AMD EPYC).", "HSE06+SOC single point with band energies (24 atoms, 36 k-points, bands at 3 k-points): 54 min on 8 vCPUs (AMD EPYC).", "Together these used 8.2 vCPU-hours."]}}